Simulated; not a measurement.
{"formula": "Hf3Rh2Zn3", "space_group": "P-62m", "property": "plasma frequency and Fermi velocity", "method": {"name": "r²SCAN", "program": "The DFT code and BoltzTraP2 26.3.1", "known_error": "In our tests on 28 metals, its plasma frequencies missed the measured ones by 13% in the median and were mostly too high, most of all in the magnets Fe and FeSn, at 1.7 and 2.6 times the measured."}, "notes": ["BoltzTraP2 interpolated the bands from 800 irreducible k-points. The sums over the Fermi surface are at 300 K, without spin–orbit coupling. The plasma frequency is Drude's, unscreened. All electrons are taken to have one mean free path λ, which isn't calculated. Correlations that make electrons heavier are left out."], "structure": {"cell": {"a": 6.993, "c": 3.303}, "sites": [["Hf", "3f", 0.4156, 0, 0], ["Rh", "2d", "1/3", "2/3", 0.5], ["Zn", "3g", 0.7765, 0, 0.5]], "relaxed_in": "r²SCAN", "starting_structure": "a calculated one from the Alexandria database"}, "values": {"plasma_frequency_eV": 3.64, "rms_fermi_velocity_1e5_m_per_s": 4.17, "resistivity_times_mean_free_path_1e-16_ohm_m2": 16.7, "lowest_plasma_frequency_eV": 3.04, "highest_plasma_frequency_eV": 4.61, "resistivity_times_mean_free_path_along_best_axis_1e-16_ohm_m2": 11.5, "resistivity_times_mean_free_path_along_worst_axis_1e-16_ohm_m2": 21.7}, "ground_state": {"method": "r²SCAN", "program": "dft", "energy_above_hull_meV_per_atom": 85, "magnetic_order": "none"}, "notes_on_the_results": {"notes": ["The plasma frequency is 3.04 eV in the ab plane and 4.61 along c, with a root mean square of 3.64. On their own k-mesh, these sums have 0.51 states per eV and atom at the Fermi level.", "The resistivity times λ is 21.7 × 10⁻¹⁶ Ω m² in the ab plane and 11.5 along c, with a harmonic mean of 16.7."]}, "run_times": {"this_property": ["r²SCAN single point with band energies, 2 runs (8 atoms, 432 k-points): 37 s (bands at 64 k-points) and 50 s (bands at 154 k-points) on 4 vCPUs (Intel Xeon).", "r²SCAN single point with band energies, 5 runs (8 atoms, 432 k-points): from 15 s to 32 s (both of those: bands at 320 k-points) on 16 vCPUs, summing to 2.1 min.", "BoltzTraP2, band interpolation and Boltzmann transport, 4 runs (8 atoms, 6 bands): from 4 s (64 irreducible k-points) to 10 s (800 irreducible k-points) on 4 vCPUs (AMD EPYC), summing to 25 s.", "Together these used 41 vCPU-minutes."]}}